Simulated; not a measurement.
{"formula": "AgZn2GaAl", "space_group": "P2_1/m", "property": "electric field gradients and quadrupole couplings", "method": {"name": "r²SCAN", "program": "dft", "known_error": "In our tests on 74 crystals, 83 quadrupole couplings of various elements lay typically 10% from the measured ones, and within 25% four times in five, though small ones can be far off."}, "notes": ["The gradients are for atoms at rest. Vzz is the tensor's principal value of largest size. A coupling is the size of eQVzz/h, for the isotope's tabulated quadrupole moment Q (Stone, IAEA, INDC(NDS)-0833, 2021). A site's number counts its element's sites in the structure's order."], "caution": "Some of these results are doubtful; see the notes after them.", "structure": {"cell": {"a": 5.643, "b": 4.261, "c": 7.192, "beta": 101.46}, "sites": [["Ag", "2e", 0.046, 0.25, 0.2092], ["Zn", "2e", 0.3837, 0.25, 0.5619], ["Zn", "2e", 0.8836, 0.25, 0.5446], ["Ga", "2e", 0.7211, 0.25, 0.8852], ["Al", "2e", 0.5593, 0.25, 0.2028]], "relaxed_in": "r²SCAN", "starting_structure": "a calculated one from the Alexandria database"}, "values": {"sites": {"Ag": {"Vzz_1e21_V_per_m2": -1.37, "asymmetry": 0.68}, "Zn1": {"Vzz_1e21_V_per_m2": 2.23, "asymmetry": 0.56, "isotope": "67Zn", "quadrupole_coupling_size_MHz": 6.57, "highest_NQR_line_MHz": 1.87}, "Zn2": {"Vzz_1e21_V_per_m2": 1.35, "asymmetry": 0.34, "isotope": "67Zn", "quadrupole_coupling_size_MHz": 3.97, "highest_NQR_line_MHz": 1.17}, "Ga": {"Vzz_1e21_V_per_m2": 0.91, "asymmetry": 0.18, "isotope": "69Ga", "quadrupole_coupling_size_MHz": 3.75, "highest_NQR_line_MHz": 1.89}, "Al": {"Vzz_1e21_V_per_m2": 0.31, "asymmetry": 0.77, "Vzz_axis": "at 35° to its shortest bond (to Ga)", "isotope": "27Al", "quadrupole_coupling_size_MHz": 1.1, "highest_NQR_line_MHz": 0.303}}}, "ground_state": {"method": "r²SCAN", "program": "dft", "energy_above_hull_meV_per_atom": 79, "magnetic_order": "none"}, "notes_on_the_results": {"notes": ["At Al, a coarser mesh of k-points changes the gradient by 9%.", "By Löwdin's projections, Al's p orbital along the axis of Vzz holds 0.90 electrons, and the two across it 0.82 each on average. These counts move charge from anions to cations, so they compare only between sites with like neighbours, and to about 0.03 electron. In our tests an imbalance of under 0.2 electron followed the gradient poorly.", "At Ag, Zn1, Zn2 and Ga, a coarser mesh of k-points may change the gradient by up to a quarter, or by 0.04 × 10²¹ V/m² where it is small."]}, "run_times": {"this_property": ["r²SCAN single point with electric field gradients, 2 runs (10 atoms): 17 s (1,120 k-points) and 31 s (2,340 k-points) on 16 vCPUs (AMD EPYC).", "r²SCAN single point (10 atoms, 540 k-points): 14 s on 16 vCPUs (AMD EPYC).", "Together these used 17 vCPU-minutes."]}}